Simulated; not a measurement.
{"property": "adsorption energy", "adsorbate": "CO", "adsorbate_name": "carbon monoxide", "adsorbate_formula": "CO", "surface": "bare bixbyite Y₂O₃(111)", "series": ["Adsorption of light diatomic gases on bare bixbyite Y₂O₃(111), changing the molecule", "Adsorption of CO on bare oxides, changing the oxide", "Adsorption of CO on bixbyite Y₂O₃(111), changing how the surface is ended"], "definition": "The energy of the slab with one adsorbate, less those of the relaxed clean slab and the free adsorbate, so that a negative one means binding. It has no zero-point, thermal or spin–orbit term.", "method": "Plane-wave PAW DFT, with a dipole correction and Gaussian smearing of 0.01 eV, extrapolated to none. r²SCAN+rVV10 relaxed the slabs at a cutoff of 570 eV with the Γ point. rev-vdW-DF2, RPBE-D3, HSE06-D3 and ωB97M-V are self-consistent single points on those structures, at 510 eV (570 for ωB97M-V). D3 is the dftd3 library's, with zero damping for RPBE and Becke–Johnson damping for HSE06. The free adsorbate is in a box, at Γ. The DFT code's cutoffs are the middle of a smooth edge, and its single points have its search for lower electronic states. The slab's runs have no spin, and that with the adsorbate was tested for a magnetic state.", "slab": "The slab was cut from the bulk crystal, with 3 trilayers, of which the lowest is held. Its back is bare and relaxed. Its cell has 72 O and 48 Y, and one adsorbate on one side, which is 0.52 per nm².", "search": "The learned potential PET-MAD with D3 proposed poses from 80 starts and 24 further moves. DFT took a few steps in 10 trials, and went on to relax 4. The search was for the whole molecule, and didn't look for its reactions, whose products may lie much lower. Starts were put in contact, so a barrier may lie between the gas and a structure here.", "known_errors": "Against 25 measured energies of small molecules on bare MgO, TiO₂ and ZnO, r²SCAN+rVV10 passed our check. It missed them by 0.12 eV on average (20% of their mean), always binding too strongly, and changes between like cases by 0.08 eV (23%). The other methods' errors in the energies were 9% in rev-vdW-DF2, 17% in RPBE-D3, 24% in HSE06-D3 and 19% in ωB97M-V. In 76 adsorptions of molecules on silicon and, less often, its oxide and nitride, mostly weak ones, the mean differences from our values corrected to CCSD(T) were 8% (0.05 eV) for r²SCAN+rVV10, 10% for rev-vdW-DF2, 12% for ωB97M-V, 15% for RPBE-D3 and 17% for HSE06-D3. In 70 random cases, two searches that were at least as thorough as this one differed by over 0.05 eV in five (by up to 1.2 eV, or about 50%), and in a sixth only one of them found a minimum with the molecule whole. So a lower structure is missed in a few per cent or more. In 25 cases, 1.3 to 2 times the area moved the energy by 0.02 eV on average (1%), and 0.19 at most. In 27 cases on nine crystalline faces, a slab half as thick again moved it by 0.01 eV on average (1%) and 0.08 at most, but on rutile TiO₂(110) the thickness moved it by up to 0.3 eV (12%).", "adsorption_energy_eV": {"r²SCAN+rVV10": -0.5, "rev-vdW-DF2": -0.45, "RPBE-D3": -0.36, "HSE06-D3": -0.46, "ωB97M-V": -0.38}, "agreement": "The 5 functionals agree on the sign. They span 0.14 eV, or 28% of r²SCAN+rVV10's value.", "log10_of_the_desorption_rate_per_s": {"about": "Only an estimate, which takes the binding energy for the barrier. Its prefactor of 1e15 per second is assumed, and could be off by two or three powers of ten. Each 0.1 eV of error in the energy is about another, and r²SCAN+rVV10 mostly binds too strongly, so the true rate is probably higher, and may lie outside the range. A reaction may come first.", "150 °C": {"r²SCAN+rVV10": 9, "range_over_the_functionals": [9, 11]}, "300 °C": {"r²SCAN+rVV10": 11, "range_over_the_functionals": [11, 12]}}, "in_r²SCAN+rVV10": {"geometry": {"about": "A bond here is a distance within 0.4 Å of the sum of two covalent radii, or 0.3 Å with H.", "binding": "Its C is bonded to 1 Y of the surface.", "bonds_to_the_surface": {"adsorbate C to surface Y (which had bonds to 5 O)": {"ang": [2.68], "bond_index_ICOBI": [0.28]}}, "height_of_its_lowest_C_over_the_outermost_O_ang": 1.52, "its_most_changed_bonds_free_and_adsorbed_ang": {"C–O": [[1.126, 1.129]]}, "largest_move_in_the_slab_but_for_H_ang": {"Y": 0.04}, "shortest_distance_to_its_periodic_images_ang": 14.42}, "parts_of_the_energy_eV": {"straining_the_slab": 0.02, "straining_the_adsorbate": 0.0, "joining_the_two_in_those_shapes": -0.52}, "rVV10's_term_within_the_whole_eV": -0.11, "bader_charges_e": {"net_on_the_adsorbate's_atoms": -0.08, "at_its_closest_bonds_before_and_after": {"adsorbate C": [1.21, 1.11], "surface Y (which had bonds to 5 O)": [2.18, 2.19]}}, "dipole_of_the_free_adsorbate_debye": 0.18, "shift_of_the_vacuum_level_on_adsorption_eV": 0.02, "vibrations": {"about": "Harmonic and unscaled. The slab is fixed. Modes against the surface are rough, and those under 100 cm⁻¹ aren't listed.", "free_per_cm": [2196], "adsorbed_per_cm": [2162, 307, 181, 151], "change_of_zero_point_energy_on_adsorption_eV": 0.04}, "other_relaxed_structures": [{"binding": "Its O is bonded to 1 Y of the surface.", "closest_bonds": ["adsorbate O to surface Y (which had bonds to 5 O), 2.85 Å"], "energy_from_the_same_zero_eV": -0.28}], "structure": {"about": "In Å, from the slab's nearest atom, with z along the outward normal.", "cell_ang": [[14.966, 0.0, 0.0], [-7.483, 12.961, 0.0], [0.0, 0.0, 25.0]], "adsorbate": ["C -2.00 0.10 1.51", "O -1.79 -0.46 2.47"], "nearest_atoms_of_the_slab": ["O 0.00 0.00 0.00", "Y -1.63 1.22 -0.90", "O -2.05 -0.79 -1.83", "O -1.79 3.38 -0.35", "Y -0.07 -1.93 -1.08", "O -1.67 -3.31 -0.47", "O -3.70 1.79 -1.67", "Y -3.50 -2.39 -1.27", "Y 1.80 1.04 -0.78", "O 0.06 1.98 -2.09"]}}, "orbital_levels_from_the_vacuum_eV": {"about": "A thin slab's edges differ from a thick crystal's, and may be those of either face. An empty level within 1.2 eV of the vacuum is left out.", "r²SCAN+rVV10": {"clean_slab_over_the_whole_zone": {"highest_filled": -5.7, "lowest_empty": -2.19}, "free_adsorbate": {"highest_filled": -9.43, "lowest_empty": -1.61}, "with_the_adsorbate_on_the_mesh": {"highest_filled": -5.73, "lowest_empty": -2.43, "shares_of_those_on_the_adsorbate": [0.0, 0.73]}}, "HSE06": {"clean_slab_over_the_whole_zone": {"highest_filled": -6.37, "lowest_empty": -1.99}, "free_adsorbate": {"highest_filled": -10.32}, "with_the_adsorbate_on_the_mesh": {"highest_filled": -6.38, "lowest_empty": -2.02, "shares_of_those_on_the_adsorbate": [0.0, 0.24]}}}, "runs_below": "They are those on the slab with its adsorbate, and any that ran out of memory. The references' had like inputs, and are left out with their warnings. The first steps were stopped after six on purpose, which the DFT code can call a failure.", "run_times": ["search for poses with the learned potential PET-MAD-S 1.6.0 and D3 (122 atoms): 740 s on 16 vCPUs (AMD EPYC).", "r²SCAN+rVV10 first steps from several poses in the DFT code, 3 runs (122 atoms): 232 to 656 s each on 8 vCPUs (AMD EPYC).", "r²SCAN+rVV10 relaxation, 4 runs (122 atoms): 158 to 261 s each on 8 vCPUs (AMD EPYC).", "r²SCAN+rVV10 forces at displaced structures, for vibrations, in the DFT code (122 atoms): 1,089 s on 8 vCPUs (Intel Xeon).", "run in the DFT code that needed more memory, 2 runs: 251 to 312 s each on 8 vCPUs (AMD EPYC).", "r²SCAN+rVV10 single point, 2 runs (122 atoms): 168 to 237 s each on 16 vCPUs (AMD EPYC).", "rev-vdW-DF2 and RPBE single points (122 atoms): 102 s on 8 vCPUs (AMD EPYC).", "HSE06 single point (122 atoms): 17 s on one H200.", "ωB97M-V single point (122 atoms): 32 s on one H200."]}